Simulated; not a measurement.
{"formula": "Na7O2(PO4)", "space_group": "Ibam", "property": "Bader charges", "method": {"name": "r²SCAN, with Bader's analysis of the density", "program": "our DFT code", "known_error": "In our tests on over 100 crystals, our DFT code's and VASP's mean charges of an element differed by 0.01 e in the median, and by about 0.3 e at most, in perchlorates, where our DFT code's match a calculation with all the electrons."}, "notes": ["A Bader charge is not an oxidation state: in a salt it's usually smaller, and in an alloy it also counts how the atoms share the space.", "Our own script averages the atoms' charges, and gives any maximum of the density on a bond between two like atoms of a non-metal or metalloid to those atoms.", "The remaining notes are on the crystal's structure and ground state.", "The gap in r²SCAN is typically 20 to 30% too narrow, by our tests."], "values": {"mean_charges_e": {"Na": 0.85, "P": 3.83, "O": -1.63}, "mean_basin_volumes_Å3": {"Na": 9.3, "P": 2.9, "O": 20.7}}, "structure": {"cell": {"a": 5.963, "b": 10.692, "c": 12.071}, "sites": [["Na", "4a", 0, 0, 0.25], ["Na", "8j", 0.2195, 0.0366, 0], ["Na", "16k", 0.137, 0.2696, 0.1145], ["P", "4b", 0.5, 0, 0.25], ["O", "8j", 0.0941, 0.8399, 0], ["O", "16k", 0.1527, 0.4139, 0.3208]], "relaxed_in": "r²SCAN", "starting_structure": "a calculated one from the Alexandria database"}, "ground_state": {"method": "r²SCAN", "program": "our DFT code", "energy_above_hull_meV_per_atom": 43, "magnetic_order": "none"}, "run_times": {"this_property": ["Our DFT code, r²SCAN single point with Bader charges (28 atoms, 135 k-points): 11 s on 16 vCPUs (AMD EPYC)."]}}